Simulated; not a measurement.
{"formula": "BiGaO3", "space_group": "P4mm", "property": "Seebeck coefficient against doping and temperature", "of": {"carriers": "holes"}, "method": {"name": "Boltzmann equation at a constant relaxation time, on HSE06's bands with spin–orbit coupling, as our own script fitted them to its levels and r²SCAN's", "program": "The DFT code and BoltzTraP2 26.3.1", "known_error": "In our only tests with gaps over 1 eV in r²SCAN, on three oxides and TiCoSb, whose gaps reach 2.2 eV, it fell short of all 14 measured coefficients, typically by a third."}, "notes": ["BoltzTraP2 interpolated the bands from 253 k-points that symmetry leaves distinct, and misses further points near the edges by about 1 meV.", "Each mass is that of one parabolic band with as many holes and the same conductivity or Seebeck coefficient.", "The values without an axis are for grains of all orientations side by side.", "While one sign of carrier conducts, the coefficient depends on how the relaxation time changes with energy, and not on its length. The second set of values has scattering in proportion to the density of states, which in doped crystals missed measurements by more, nearly always falling short, and sometimes had the wrong sign.", "The highest power factor is sought among the dopings of 10¹⁷ to 10²¹ per cm³ that give the coefficient the carriers' own sign, and leave the Fermi level within 0.5 eV of the gap.", "Doping only moves the Fermi level in the static crystal's bands, which is crude at 10²¹ per cm³. Phonon drag and polarons are left out, and whether the crystal can be so doped or so heated isn't calculated.", "The remaining notes are on the crystal's structure and ground state.", "With spin–orbit coupling a gap in r²SCAN is usually too narrow, so it needn't be nearer the real one than the gap without."], "caution": "The crystal's structure or ground state is in some doubt; see the notes after the results.", "structure": {"cell": {"a": 3.675, "c": 4.746}, "sites": [["Bi", "1a", 0, 0, 0], ["Ga", "1b", 0.5, 0.5, 0.4394], ["O", "1b", 0.5, 0.5, 0.8218], ["O", "2c", 0.5, 0, 0.2947]], "relaxed_in": "r²SCAN", "starting_structure": "a calculated one from the Open Quantum Materials Database"}, "values": {"net_doping_per_cm3": [1e+18, 1e+19, 1e+20, 1e+21], "seebeck_coefficient_microvolt_per_K": {"300 K": [550, 353, 167, 55], "600 K": [646, 448, 255, 101], "900 K": [705, 507, 312, 139]}, "seebeck_coefficient_with_scattering_by_density_of_states_microvolt_per_K": {"300 K": [502, 305, 122, 19], "600 K": [584, 387, 195, 52], "900 K": [638, 440, 246, 84]}, "seebeck_coefficient_by_axis_microvolt_per_K": {"a": {"300 K": [551, 354, 168, 56], "600 K": [648, 450, 257, 104], "900 K": [707, 509, 314, 141]}, "c": {"300 K": [536, 339, 154, 21], "600 K": [615, 417, 223, 49], "900 K": [658, 460, 263, 81]}}, "conductivity_over_relaxation_time_1e18_per_ohm_m_s": {"300 K": [0.037, 0.37, 3.7, 32], "600 K": [0.036, 0.35, 3.5, 31], "900 K": [0.033, 0.33, 3.3, 29]}, "conductivity_over_relaxation_time_by_axis_1e18_per_ohm_m_s": {"a": {"300 K": [0.052, 0.52, 5.2, 46], "600 K": [0.05, 0.5, 5.0, 45], "900 K": [0.047, 0.47, 4.7, 43]}, "c": {"300 K": [0.0077, 0.077, 0.72, 4.2], "600 K": [0.0062, 0.062, 0.59, 3.6], "900 K": [0.0048, 0.048, 0.46, 3.0]}}, "fermi_level_below_the_valence_band_top_eV": {"300 K": [-0.1, -0.04, 0.03, 0.2], "600 K": [-0.26, -0.14, -0.01, 0.19], "900 K": [-0.44, -0.26, -0.08, 0.16]}, "conductivity_mass_in_electron_masses": {"300 K": [0.76, 0.76, 0.76, 0.87], "600 K": [0.79, 0.79, 0.8, 0.91], "900 K": [0.86, 0.86, 0.87, 0.96]}, "seebeck_mass_in_electron_masses": {"300 K": [1.6, 1.5, 1.5, 1.9], "600 K": [1.6, 1.6, 1.6, 1.8], "900 K": [1.7, 1.7, 1.7, 1.8]}, "highest_power_factor_over_relaxation_time_1e10_W_per_m_K2_s": {"300 K": 11, "600 K": 33, "900 K": 57}, "doping_at_that_power_factor_per_cm3": {"300 K": 2e+20, "600 K": 7e+20, "900 K": 1e+21}, "seebeck_coefficient_at_that_power_factor_microvolt_per_K": {"300 K": 124, "600 K": 122, "900 K": 141}, "gap_of_these_bands_eV": 2.65}, "ground_state": {"method": "r²SCAN", "program": "dft", "energy_above_hull_meV_per_atom": 35, "magnetic_order": "none"}, "notes_on_the_results": {"notes": ["The bands are r²SCAN's, corrected by a fit to HSE06's own levels at 64 k-points. Near the edges the fit misses a point that is left out of it by about 1 meV, on average.", "The bands have a gap of 2.65 eV, against a gap of 2.01 eV in r²SCAN with spin–orbit coupling.", "Within 0.3 eV of their top, the valence bands have maxima at X (2 valleys). Valleys with a barrier of under 15 meV between them count as one.", "The remaining notes are on the crystal's structure and ground state.", "Another structure of this formula, a measured one (COD 4002370) in space group Pcca, lies 19 meV per atom below the crystal.", "Without spin–orbit coupling, a wide gap in r²SCAN of an oxide of Bi is typically within about 10% of the measured edge of absorption."]}, "run_times": {"this_property": ["r²SCAN+SOC single point with band energies, 4 runs (5 atoms, 150 k-points): from 8 s (bands at 16 k-points) to 20 s (bands at 91 k-points) on 4 vCPUs (Intel Xeon), summing to 54 s.", "r²SCAN+SOC single point with band energies (5 atoms, 150 k-points, bands at 154 k-points): 6 s on 16 vCPUs (AMD EPYC).", "Gaussian-process model of a hybrid's correction to the bands, 3 runs: 1 to 2 s each on 4 vCPUs (AMD EPYC), summing to 5 s.", "HSE06+SOC single point with band energies, 2 runs (5 atoms, 72 k-points, light settings): 19 s (bands at 20 k-points) and 66 s (bands at 28 k-points) on 16 vCPUs.", "BoltzTraP2, band interpolation and Boltzmann transport (5 atoms, 4 bands, 253 irreducible k-points): 7 s on 4 vCPUs (AMD EPYC).", "BoltzTraP2, band interpolation and search for valleys (5 atoms, 4 bands, 253 irreducible k-points): 5 s on 4 vCPUs (AMD EPYC).", "Together these used 29 vCPU-minutes."]}}